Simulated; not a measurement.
{"formula": "SrBe3O4", "space_group": "P-62c", "property": "band gap under pressure", "method": {"name": "r²SCAN, from cells of slightly less and more volume with the shape and atoms relaxed, at 0 K", "program": "dft", "known_error": "In our tests of r²SCAN on nine mostly stiff crystals without moments, the gap's dE/d ln V was on average 1.0 eV from the measured one and its dE/dP 7 meV per GPa, though a soft crystal's error per GPa can be many times that."}, "notes": ["The remaining notes are on the crystal's structure and ground state.", "The gap in r²SCAN is typically 20 to 30% too narrow, by our tests."], "values": {"gap_slope_with_pressure_meV_per_GPa": 23.1, "gap_slope_with_log_volume_eV": -3.41, "least_direct_gap_slope_with_log_volume_eV": -3.41, "hydrostatic_bulk_modulus_GPa": 148}, "structure": {"cell": {"a": 4.587, "c": 8.917}, "sites": [["Sr", "2c", "1/3", "2/3", 0.25], ["Be", "2a", 0, 0, 0], ["Be", "4f", "1/3", "2/3", 0.5711], ["O", "2d", "2/3", "1/3", 0.25], ["O", "6g", 0.3344, 0, 0]], "relaxed_in": "r²SCAN", "starting_structure": "a measured one from the Crystallography Open Database"}, "ground_state": {"method": "r²SCAN", "program": "dft", "energy_above_hull_meV_per_atom": 0, "band_gap_eV": 4.65, "magnetic_order": "none"}, "notes_on_the_results": {"notes": ["With 2% less and more volume (steps of 0.02 in ln V), and the shape and atoms relaxed, the pressure changes by +3.07 and −2.84 GPa, which is a bulk modulus of 148 GPa. Each 1% of volume changes a by 0.31% and c by 0.38%.", "The r²SCAN gap changes by +68 meV when squeezed and by −69 meV when stretched, so dE/d ln V is −3.41 eV and dE/dP is 23.1 meV per GPa.", "The gap stays direct, so the least direct gap has nearly the same slope."]}, "run_times": {"this_property": ["r²SCAN relaxation in a fixed cell, 5 runs (16 atoms, 320 k-points): from 7 s (2 steps) to 12 s (3 steps) on 16 vCPUs (AMD EPYC), summing to 49 s.", "r²SCAN single point with band energies, 3 runs (16 atoms, 75 k-points, bands at 39 k-points): 13 s each on 4 vCPUs (AMD EPYC), summing to 39 s.", "Together these used 16 vCPU-minutes."]}}